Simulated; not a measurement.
{"formula": "Pd3Se2", "space_group": "R32", "property": "band gap", "method": {"name": "HSE06, without phonons or spin–orbit coupling", "program": "dft", "known_error": "In our tests HSE06 closed several narrow gaps, of up to 0.3 eV, and an optical one of 0.75 eV. A zero can also be false where the real crystal has a lower symmetry."}, "notes": ["The calculation keeps the crystal's symmetry, so it could miss a gap that needs orbitals or charges to order, or atoms to pair."], "caution": "The crystal's structure or ground state is in some doubt; see the notes after the results.", "values": {"band_gap_eV": 0.0}, "structure": {"cell": {"a": 6.459, "c": 7.854}, "sites": [["Pd", "9d", 0.2504, 0, 0], ["Se", "6c", 0, 0, 0.2528]], "relaxed_in": "r²SCAN", "starting_structure": "a calculated one from the Open Quantum Materials Database"}, "ground_state": {"method": "r²SCAN", "program": "dft", "energy_above_hull_meV_per_atom": 16, "band_gap_eV": 0.0, "magnetic_order": "none"}, "notes_on_the_results": {"notes": ["The remaining notes are on the crystal's structure and ground state.", "Learned potentials relaxed some other structures of this formula and put them higher, and DFT didn't calculate them, so one may still be lower."]}, "run_times": {"this_property": ["HSE06 single point with band energies (5 atoms, 175 k-points, bands at 3 k-points): 49 s on 16 vCPUs (AMD EPYC).", "HSE06 single point (5 atoms, 175 k-points): 25 s on 16 vCPUs (AMD EPYC).", "Together these used 20 vCPU-minutes."]}}